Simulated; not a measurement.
{"formula": "TaMo2O8", "space_group": "Cm", "property": "vacancy", "of": {"defect": "O vacancy", "site": ["O", "2a", 0.6746, 0, 0.463], "charge": 0}, "method": {"name": "r²SCAN+U (U = 2.7 eV on Mo) supercell, relaxed in a fixed cell", "program": "dft", "known_error": ""}, "notes": ["It is in an antiferromagnetic supercell of 88 atoms that repeats every 11.8 Å.", "With a U, the energy of elemental O has a shift that is fitted to measured formation enthalpies.", "In the compound the chemical potential of O is at most its element's, and wherever it is lower, the vacancy costs less by as much.", "Only the neutral defect was calculated, though in a crystal with a gap a charged one may cost less.", "An element's sites are numbered in the order in which the structure lists them.", "The values leave out spin–orbit coupling.", "The remaining notes are on the crystal's structure and ground state.", "The gap in r²SCAN+U may be too narrow, but a U on Mo or W can also open a gap in a crystal that is really a metal.", "r²SCAN+U can choose the wrong magnetic order, or give one to a crystal that really has none.", "A U can give moments to a compound with one d electron that really has none, as it does the metal SrVO₃, and VO₂, whose ions really pair."], "values": {"formation_energy_with_its_atom_put_in_its_element_eV": 3.37, "element_as": "O₂'s fitted energy", "change_of_net_moment_muB": 2.0}, "structure": {"cell": {"a": 9.423, "b": 5.896, "c": 6.397, "beta": 96.24}, "sites": [["Ta", "2a", 0, 0, 0], ["Mo", "2a", 0.3617, 0, 0.3067], ["Mo", "2a", 0.6281, 0, 0.7107], ["O", "2a", 0.175, 0, 0.2404], ["O", "2a", 0.4055, 0, 0.5822], ["O", "2a", 0.6746, 0, 0.463], ["O", "2a", 0.8196, 0, 0.8572], ["O", "4b", 0.0837, 0.2287, 0.8494], ["O", "4b", 0.4309, 0.2476, 0.1986]], "relaxed_in": "r²SCAN+U (U = 2.7 eV on Mo)", "starting_structure": "a calculated one from the Alexandria database"}, "ground_state": {"method": "r²SCAN+U", "program": "dft", "energy_above_hull_meV_per_atom": 44, "magnetic_order": "antiferromagnetic"}, "notes_on_the_results": {"notes": ["Of the sites that DFT relaxed, the cheapest is O3.", "Relaxing moves the nearest atom, Mo, by 0.14 Å outwards.", "The crystal's gap in r²SCAN+U is 1.67 eV, and the vacancy leaves no level deep in it, and no free electrons or holes. Its filled levels lie in the valence band or near it, so any electrons that it frees lie that low, which doesn't rule out a deep donor.", "Taken as a simple anion's, the vacancy frees two electrons. A U can hold them on single atoms, so relaxations were started with them on chosen atoms, and with none chosen. In the lowest, they go mainly to 1 Mo at 1.7 Å from the empty site. The moment within that atom's sphere is 1.3 μB, against 0.4 in the crystal. Every start ended in that state. Other placements may be lower.", "A learned potential (PET-OMat) gave DFT its first guesses, and found no other low minimum by pushing the atoms around this vacancy. Also relaxed: O6, 0.06 eV higher (its largest move is Mo's 1.08 Å and its shortest new contact is Mo–O at 1.75 Å); O2, whose vacancy moves to a neighbouring O3 site, 0.41 eV higher; O1, 0.78 eV higher (its largest move is Mo's 1.01 Å, its shortest new contact is Mo–O at 1.90 Å and its highest filled level lies about 0.3 eV above the valence band); O4, 0.99 eV higher. A further site was relaxed only with that potential, which puts O5 higher, though it can misrank them."]}, "run_times": {"this_property": ["The learned potential PET-OMat, relaxations of a supercell with a vacancy (87 atoms, 6 defect positions): 4.5 min on 16 vCPUs (AMD EPYC).", "r²SCAN+U relaxation in a fixed cell, 19 runs (6 k-points, spin-polarised): from 79 s (87 atoms, 8 steps) to 5.7 min (87 atoms, 15 steps) on 16 vCPUs, summing to 64 min.", "r²SCAN+U single point (22 atoms, 24 k-points, spin-polarised): 15 s on 4 vCPUs (Intel Xeon).", "r²SCAN+U single point, 3 runs (spin-polarised): from 21 s (22 atoms, 64 k-points) to 69 s (87 atoms, 16 k-points) on 16 vCPUs, summing to 2.6 min.", "Together these used 19 vCPU-hours.", "Its runs, timed or not, include those on the perfect crystal, but not any shared ones behind its element's energy."]}}